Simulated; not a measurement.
{"formula": "In4SbS8", "space_group": "Cm", "property": "relaxed structure and formation energy", "method": {"name": "r²SCAN+rVV10", "program": "dft", "known_error": "On compounds with a large volume per atom in our tests, it missed measured formation enthalpies by 0.06 eV per atom and volumes by 1.7% on average. Its competing phases and elements may have used any of our builds. Put on one zero, their energies agreed within 0.13 meV per atom in nine of ten, but about one magnetic run in fifty ended in another state."}, "notes": ["The values with spin–orbit coupling rest on a further run, with no atom moved and the spins started along c. All the others leave it out.", "The hull is built from a list of measured and predicted phases of these elements, in the same method. Most of those were relaxed by a learned potential and then loosely by DFT, which in a few left the potential's cell as it was.", "A label such as In1 counts that element's sites, in the structure's order.", "The formation energy is relative to fcc In, rhombohedral Sb and orthorhombic S₈.", "Our list of phases has no other structure of this formula, so none was compared."], "caution": "Some of these results are doubtful; see the notes after them.", "values": {"formation_energy_eV_per_atom": -0.543, "energy_above_hull_meV_per_atom": 117, "cohesive_energy_eV_per_atom": 3.47, "band_gap_eV": 0.0, "states_at_fermi_level_per_eV_per_atom": 0.05, "unenhanced_sommerfeld_coefficient_mJ_per_K2_per_mol_of_atoms": 0.11, "density_g_per_cm3": 4.26, "volume_Å3_per_atom": 25.11, "magnetic_order": "ferromagnetic", "kind_of_order_is_decided_in_this_method": false, "net_moment_μB_per_formula_unit": 0.99, "formation_energy_with_spin_orbit_eV_per_atom": -0.54, "band_gap_with_spin_orbit_eV": 0.0, "states_at_fermi_level_with_spin_orbit_per_eV_per_atom": 0.04, "dimensions_of_bonding": 3, "is_polar": true, "nearest_neighbours_Å": {"In–S": 2.38, "Sb–S": 2.38}, "neighbours": {"In1": "5 S (4 at 2.46 to 2.50 and 1 at 3.28 Å) [InS₄ tetrahedron, angles 100 to 119°]", "In2": "4 S (1 at 2.38, 2 at 2.49 and 1 at 2.52 Å) [InS₄ tetrahedron, angles 94 to 122°]", "In3": "6 S (4 at 2.47 to 2.59 and 2 at 3.04 Å)", "In4": "6 S at 2.56 to 2.70 Å [InS₆ octahedron, angles 81 to 101°]", "Sb": "5 S (1 at 2.38, 2 at 2.58 and 2 at 2.78 Å) [SbS₅ square pyramid]", "S1, S2, S5 and S6": "3 In at 2.38 to 2.61 Å", "S3": "3 In (1 at 2.52 and 2 at 3.04 Å) and 2 Sb at 2.78 Å", "S4": "2 Sb at 2.58 Å and 1 In at 2.70 Å", "S7": "4 In (2 at 2.47, 1 at 2.68 and 1 at 3.28 Å)", "S8": "1 Sb at 2.38 Å and 1 In at 2.46 Å (Sb–S–In 114°)"}, "shortest_distances_of_other_pairs_Å": {"In–In": 3.78, "Sb–Sb": 3.89}, "lowest_mixture_of_other_formulas": [{"formula": "In2S3", "space_group": "I4_1/amd", "share_of_atoms": 0.577, "formation_energy_eV_per_atom": -0.772, "structure_is_from": "the Materials Project"}, {"formula": "InSbS3", "space_group": "Pnma", "share_of_atoms": 0.385, "formation_energy_eV_per_atom": -0.557, "structure_is_from": "the Materials Project"}, {"formula": "S", "share_of_atoms": 0.038}], "energy_above_that_mixture_meV_per_atom": 117}, "structure": {"cell": {"a": 17.961, "b": 3.887, "c": 13.76, "beta": 137.19}, "sites": [["In", "2a", 0, 0, 0], ["In", "2a", 0.0281, 0, 0.4956], ["In", "2a", 0.4433, 0, 0.1908], ["In", "2a", 0.6186, 0, 0.8568], ["Sb", "2a", 0.7855, 0, 0.5689], ["S", "2a", 0.1325, 0, 0.9907], ["S", "2a", 0.1286, 0, 0.7402], ["S", "2a", 0.1226, 0, 0.4234], ["S", "2a", 0.4016, 0, 0.6117], ["S", "2a", 0.4089, 0, 0.3425], ["S", "2a", 0.5714, 0, 0.1635], ["S", "2a", 0.8352, 0, 0.0307], ["S", "2a", 0.8077, 0, 0.7617]], "relaxed_in": "r²SCAN+rVV10", "before_relaxation": {"source": "a calculated one from the Alexandria database", "space_group": "Cm", "cell": {"a": 18.794, "b": 3.965, "c": 13.295, "beta": 131.05}, "sites": [["In", "2a", 0, 0, 0], ["In", "2a", 0.0691, 0, 0.5068], ["In", "2a", 0.4056, 0, 0.1467], ["In", "2a", 0.5943, 0, 0.8242], ["Sb", "2a", 0.8135, 0, 0.6087], ["S", "2a", 0.1191, 0, 0.9753], ["S", "2a", 0.1345, 0, 0.738], ["S", "2a", 0.1866, 0, 0.4735], ["S", "2a", 0.4125, 0, 0.625], ["S", "2a", 0.4612, 0, 0.3803], ["S", "2a", 0.5432, 0, 0.151], ["S", "2a", 0.8094, 0, 0.0248], ["S", "2a", 0.8297, 0, 0.8044]]}}, "notes_on_the_results": {"notes": ["DFT reaches this structure both by itself and after a learned potential has taken the relaxation's first steps. No distortion of lower symmetry was looked for, except any that an order of spins or orbitals brings, so the crystal may be unstable against one.", "The states at the Fermi level are averaged over about 0.1 eV. Its bands overlap so little that this average may be what gives it most of them, so they and the Sommerfeld coefficient are only rough.", "The crystal's relaxation moved far from the starting structure.", "Through its 4 to 6 S, each In shares edges with 2 to 6 In and 0 to 1 Sb, and corners with 2 to 7 In (In–S–In 102 to 138°) and 1 to 2 Sb. Through its 5 S, Sb shares edges with 1 In and 2 Sb, and corners with 7 In.", "The magnetic order is undecided, since the lowest states are too close to rank with confidence. DFT often gives a metal weak moments that the real one lacks, so this one's may not be real.", "It has no gap, as the valence and conduction bands overlap, by at least 0.03 eV.", "With spin–orbit coupling it has no gap, as the valence and conduction bands, of both spins together, overlap by at least 0.04 eV. Without it there is none, as they overlap by at least 0.03 eV. The two overlaps come from different k-points, so a change in them needn't all be the coupling's.", "Its bands, in r²SCAN+rVV10, touch or overlap only slightly, and that functional can close a real gap."]}, "run_times": {"relaxation_and_ground_state": ["The learned potential PET-MAD, first guess at the structure, which DFT may not use (13 atoms): 12 s on 4 vCPUs (AMD EPYC).", "r²SCAN+rVV10 single point, 19 runs: from 12 s (13 atoms, 24 k-points, spin-polarised) to 3.1 min (26 atoms, 60 k-points, spin-polarised, light settings) on 4 vCPUs, summing to 20 min.", "r²SCAN+rVV10 single point, 11 runs (spin-polarised): from 13 s (13 atoms, 120 k-points, light settings) to 2.2 min (26 atoms, 160 k-points) on 16 vCPUs, summing to 11 min.", "r²SCAN+rVV10 single point, 15 runs: from 3 s (13 atoms, 160 k-points, spin-polarised, light settings) to 5 s (26 atoms, 160 k-points, spin-polarised) on one H100 GPU, summing to 61 s.", "r²SCAN+rVV10 relaxation, 3 runs (13 atoms, 120 k-points): from 21 s (10 steps) to 1.9 min (spin-polarised, 10 steps) on 16 vCPUs (AMD EPYC), summing to 2.8 min.", "r²SCAN+rVV10 relaxation, 4 runs (13 atoms, spin-polarised): from 3 s (48 k-points, 2 steps) to 11 s (300 k-points, 11 steps) on one H100 GPU, summing to 26 s.", "r²SCAN+rVV10 single point with band energies (13 atoms, 320 k-points, bands at 182 k-points, spin-polarised): 60 s on 16 vCPUs (AMD EPYC).", "r²SCAN+rVV10 single point with band energies (13 atoms, 320 k-points, bands at 28 k-points, spin-polarised): 1.8 min on 4 vCPUs (Intel Xeon 6975P-C).", "r²SCAN+rVV10 single point with band energies, 2 runs (13 atoms, 320 k-points, spin-polarised): 4 s (bands at 8 k-points) and 4 s (bands at 15 k-points) on one H100 GPU.", "r²SCAN+rVV10 single point with density of states (13 atoms, 81 k-points, 648-point k-mesh for the density of states, spin-polarised): 4 s on one H100 GPU.", "r²SCAN+rVV10+SOC single point with density of states (13 atoms, 81 k-points, 648-point k-mesh for the density of states): 7.1 min on 16 vCPUs (AMD EPYC).", "r²SCAN+rVV10+SOC single point with band energies (13 atoms, 81 k-points, bands at 15 k-points): 1.8 min on 16 vCPUs (AMD EPYC).", "Together these used 7.7 vCPU-hours and 99 s of an H100."]}}